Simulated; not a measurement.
{"formula": "Cd2(CN2)F2", "space_group": "C2/m", "property": "band gap", "method": {"name": "HSE06, without phonons or spin–orbit coupling, but for the values that name the coupling", "program": "dft", "known_error": "In our tests on 150 semiconductors to which it gave 1 to 4 eV, HSE06 missed the measured gap by 0.3 eV on average, and was up to about 1 eV too narrow in ionic ones."}, "notes": ["Coordinates of k are in the reciprocal axes of the conventional cell."], "structure": {"cell": {"a": 9.659, "b": 3.542, "c": 5.94, "beta": 87.67}, "sites": [["Cd", "4i", 0.2824, 0, 0.7515], ["C", "2a", 0, 0, 0], ["N", "4i", 0.1187, 0, 0.0654], ["F", "4i", 0.3432, 0, 0.3874]], "relaxed_in": "r²SCAN", "starting_structure": "a calculated one from the Alexandria database"}, "values": {"band_gap_eV": 3.47, "gap_type": "indirect", "valence_top_at": "zone-boundary point k = (1, 0, 0.5)", "conduction_bottom_at": "Γ", "least_direct_gap_eV": 3.82, "least_direct_gap_at": "Γ", "band_gap_with_spin_orbit_eV": 3.47}, "ground_state": {"method": "r²SCAN", "program": "dft", "energy_above_hull_meV_per_atom": 36, "band_gap_eV": 2.53, "magnetic_order": "none"}, "notes_on_the_results": {"notes": ["Spin–orbit coupling doesn't change the gap in r²SCAN on this structure, and so is taken not to change HSE06's."]}, "run_times": {"this_property": ["HSE06 single point with band energies (7 atoms, 96 k-points, bands at 3 k-points): 10 s on 16 vCPUs (Intel Xeon).", "r²SCAN+SOC single point with band energies (7 atoms, 96 k-points, with a search for the band edges over many further k-points): 5 s on 16 vCPUs (Intel Xeon).", "Together these used 4.0 vCPU-minutes.", "Of these, the runs added for a study of the band edges with spin–orbit coupling (methods run: r²SCAN+SOC) used 80 vCPU-seconds.", "A calculation may also rest on runs that weren't added for it."]}}